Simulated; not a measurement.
{"formula": "KBaTiF6", "space_group": "C2/c", "property": "relaxed structure and formation energy", "method": {"name": "r²SCAN+U (U = 1.4 eV on Ti)", "program": "dft", "known_error": "On oxides and halides with a U in our tests, it missed measured formation enthalpies by 0.03 eV per atom and volumes by 1% on average. Its competing phases and elements may have used any of our builds. Put on one zero, their energies agreed within 0.13 meV per atom in nine of ten, but about one magnetic run in fifty ended in another state."}, "notes": ["A learned potential took the relaxation's first steps, and DFT finished it. No distortion of lower symmetry was looked for, except any that an order of spins or orbitals brings, so the crystal may be unstable against one.", "The hull is built from a list of measured and predicted phases of these elements, in the same method. Most of those were relaxed by a learned potential and then loosely by DFT, which in a few left the potential's cell as it was.", "The energies of the metals with a U, and of O₂, F₂ and Cl₂, each have a shift that is fitted to measured formation enthalpies.", "In our tests on fluorides of Cr and Co, the method favoured the metal's higher valence by about 0.2 eV per metal atom, which bears on the energy above the hull.", "A label such as F1 counts that element's sites, in the structure's order.", "The formation energy is relative to bcc K, bcc Ba, Ti's fitted energy and F₂'s fitted energy.", "Our list of phases has no other structure of this formula, so none was compared.", "In our tests on five chlorides and bromides, the gap in r²SCAN with a U was up to 1.5 eV too narrow. We have tested no fluoride, whose gap may be several eV too narrow.", "r²SCAN+U can choose the wrong magnetic order, or give one to a crystal that really has none.", "A U can give moments to a compound with one d electron that really has none, as it does the metal SrVO₃, and VO₂, whose ions really pair.", "With a U, an order of the d orbitals can distort a crystal far more than it really does."], "caution": "Some of these results are doubtful; see the notes after them.", "values": {"formation_energy_eV_per_atom": -3.703, "energy_above_hull_meV_per_atom": 63, "band_gap_eV": 2.0, "gap_is_direct": true, "least_direct_gap_eV": 2.0, "density_g_per_cm3": 3.4, "volume_Å3_per_atom": 18.34, "magnetic_order": "ferromagnetic", "kind_of_order_is_decided_in_this_method": false, "net_moment_μB_per_formula_unit": 1.0, "dimensions_of_bonding": 3, "is_polar": false, "nearest_neighbours_Å": {"Ti–F": 1.97, "K–F": 2.57, "Ba–F": 2.61}, "neighbours": {"K": "6 F (2 at 2.57, 2 at 2.59 and 2 at 2.61 Å)", "Ba": "6 F (2 at 2.61 and 4 at 2.63 Å) [BaF₆ octahedron, angles 86 to 94°]", "Ti": "6 F (2 at 1.97, 2 at 1.98 and 2 at 2.01 Å) [TiF₆ octahedron, angles 86 to 95°]", "F1": "1 Ti at 1.98 Å, 1 K at 2.59 Å and 1 Ba at 2.63 Å", "F2": "1 Ti at 1.97 Å, 1 K at 2.61 Å and 1 Ba at 2.63 Å", "F3": "1 Ti at 2.01 Å, 1 K at 2.57 Å and 1 Ba at 2.61 Å"}, "shortest_distances_of_other_pairs_Å": {"K–Ti": 3.49}, "lowest_mixture_of_other_formulas": [{"formula": "KTiF4", "space_group": "Pnma", "share_of_atoms": 0.667, "formation_energy_eV_per_atom": -3.549, "structure_is_from": "the Materials Project"}, {"formula": "BaF2", "space_group": "Fm-3m", "share_of_atoms": 0.333, "formation_energy_eV_per_atom": -4.197, "structure_is_from": "the Materials Project"}], "energy_above_that_mixture_meV_per_atom": 63}, "structure": {"cell": {"a": 6.144, "b": 10.474, "c": 10.258, "beta": 90.09}, "sites": [["K", "4e", 0, 0.3331, 0.25], ["Ba", "4a", 0, 0, 0], ["Ti", "4e", 0, 0.6658, 0.25], ["F", "8f", 0.1245, 0.1974, 0.6392], ["F", "8f", 0.1452, 0.4606, 0.6379], ["F", "8f", 0.2291, 0.1587, 0.1396]], "relaxed_in": "r²SCAN+U (U = 1.4 eV on Ti)", "before_relaxation": {"source": "a calculated one from the Alexandria database", "space_group": "P-31c", "cell": {"a": 6.153, "c": 10.417}, "sites": [["K", "2c", "1/3", "2/3", 0.25], ["Ba", "2b", 0, 0, 0], ["Ti", "2d", "2/3", "1/3", 0.25], ["F", "12i", 0.075, 0.3921, 0.6397]]}}, "notes_on_the_results": {"notes": ["The lowest orders that were compared lie within 1 meV per magnetic atom of each other, so in this method the crystal would order only below about 10 K, if at all, unless other pairs of spins couple more strongly.", "The crystal's relaxation began in space group P-31c with 18 atoms in the primitive cell, and didn't keep that symmetry.", "Through its 6 F, Ba shares corners with 6 Ti. Through its 6 F, Ti shares corners with 6 Ba. That count leaves out K.", "The magnetic order is undecided, since the lowest states are too close to rank with confidence.", "The gap depends on the order: in r²SCAN+U and on the same k-points, another state, with opposed spins and no net moment, has a gap that is 0.06 eV wider.", "Occupations of the d shells' natural orbitals, out of 1 for each spin, with U = 1.4 eV on Ti: Ti, majority 0.99, 0.19, 0.17, 0.10, 0.09 and minority 0.17, 0.16, 0.09 × 2, 0.07.", "The electrons with a U may settle in several states, and this is the lowest that a search found in this cell. The orbitals with a U have less symmetry than the starting structure, and the atoms were free to follow.", "The band gap is direct, at Γ. Both edges of the gap belong to the majority spin."]}, "run_times": {"relaxation_and_ground_state": ["The learned potential PET-MAD, first guess at the structure, which DFT may not use (18 atoms): 14 s on 4 vCPUs (Intel Xeon).", "r²SCAN+U single point (18 atoms, 48 k-points, spin-polarised): 53 s on 4 vCPUs (Intel Xeon).", "r²SCAN+U search for the lowest filling of the orbitals, 3 runs (18 atoms, 12 k-points, spin-polarised, light settings): 26 s to 4.8 min each on 4 vCPUs (Intel Xeon), summing to 9.6 min.", "r²SCAN+U single point, 16 runs: from 14 s (18 atoms, 16 k-points, light settings) to 2.0 min (18 atoms, 48 k-points, spin-polarised) on 4 vCPUs (Intel Xeon), summing to 11 min.", "r²SCAN+U single point, 6 runs (36 atoms, spin-polarised, light settings): from 8 s to 22 s (both of those: 12 k-points) on 16 vCPUs, summing to 79 s.", "r²SCAN+U relaxation, 5 runs (18 atoms, spin-polarised): from 24 s (120 k-points, 2 steps) to 1.8 min (32 k-points, 16 steps) on 16 vCPUs, summing to 3.8 min.", "r²SCAN+U single point with band energies, 2 runs (18 atoms, 120 k-points, spin-polarised): 19 s (bands at 10 k-points) and 31 s (bands at 75 k-points) on 16 vCPUs (Intel Xeon).", "Together these used 3.0 vCPU-hours."]}}